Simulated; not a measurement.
{"formula": "La2Cu2Ag3", "space_group": "C2/m", "property": "electric field gradients and quadrupole couplings", "method": {"name": "r²SCAN", "program": "dft", "known_error": "In our tests on 74 crystals, 83 quadrupole couplings of various elements lay typically 10% from the measured ones, and within 25% four times in five, though small ones can be far off."}, "notes": ["The gradients are for atoms at rest. Vzz is the tensor's principal value of largest size. A coupling is the size of eQVzz/h, for the isotope's tabulated quadrupole moment Q (Stone, IAEA, INDC(NDS)-0833, 2021). A site's number counts its element's sites in the structure's order."], "caution": "Some of these results are doubtful; see the notes after them.", "values": {"sites": {"La": {"Vzz_1e21_V_per_m2": 4.17, "asymmetry": 0.37, "isotope": "139La", "quadrupole_coupling_size_MHz": 20.7, "highest_NQR_line_MHz": 4.38}, "Cu": {"Vzz_1e21_V_per_m2": 5.28, "asymmetry": 0.73, "Vzz_axis": "at 69° to its shortest bond (to Cu)", "isotope": "63Cu", "quadrupole_coupling_size_MHz": 28.1, "highest_NQR_line_MHz": 15.2}, "Ag1": {"Vzz_1e21_V_per_m2": -10.9, "asymmetry": 0.11}, "Ag2": {"Vzz_1e21_V_per_m2": 5.43, "asymmetry": 0.11}}}, "structure": {"cell": {"a": 10.182, "b": 4.279, "c": 6.963, "beta": 100.57}, "sites": [["La", "4i", 0.3749, 0, 0.674], ["Cu", "4i", 0.0817, 0, 0.6559], ["Ag", "2a", 0, 0, 0], ["Ag", "4i", 0.3106, 0, 0.1348]], "relaxed_in": "r²SCAN", "starting_structure": "a calculated one from the Alexandria database"}, "ground_state": {"method": "r²SCAN", "program": "dft", "energy_above_hull_meV_per_atom": 69, "magnetic_order": "none"}, "notes_on_the_results": {"notes": ["By Löwdin's projections, Cu's d orbitals hold 9.72 electrons, and dxy + dx²−y² − (dxz + dyz)/2 − dz² is +0.03, with z along the axis of Vzz. These counts move charge from anions to cations, so they compare only between sites with like neighbours, and to about 0.03 electron. A positive imbalance makes Vzz more positive, but uneven p orbitals, which aren't counted, often outweigh it.", "At La, Ag1 and Ag2, a coarser mesh of k-points may change the gradient by up to a quarter, or by 0.04 × 10²¹ V/m² where it is small."]}, "run_times": {"this_property": ["r²SCAN single point with electric field gradients, 2 runs (7 atoms): 22 s (1,470 k-points) and 31 s (2,916 k-points) on 16 vCPUs (AMD EPYC).", "r²SCAN single point (7 atoms, 576 k-points): 51 s on 4 vCPUs (AMD EPYC).", "Together these used 18 vCPU-minutes."]}}